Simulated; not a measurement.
{"formula": "K3PdH3", "space_group": "P4_2/mnm", "property": "relaxed structure and formation energy", "method": {"name": "r²SCAN", "program": "dft", "known_error": "On compounds other than oxides and halides in our tests, it missed measured formation enthalpies by 0.06 eV per atom and volumes by 1.6% on average. Its competing phases and elements may have used any of our builds. Put on one zero, their energies agreed within 0.13 meV per atom in nine of ten, but about one magnetic run in fifty ended in another state."}, "notes": ["A learned potential took the relaxation's first steps, and DFT finished it. No distortion of lower symmetry was looked for, except any that an order of spins or orbitals brings, so the crystal may be unstable against one.", "The hull is built from a list of measured and predicted phases of these elements, in the same method. Most of those were relaxed by a learned potential and then loosely by DFT, which in a few left the potential's cell as it was.", "In our tests the cohesive energies of 22 transition metals missed by 0.4 eV per atom on average, and a compound carries its elements' errors in proportion.", "The formation energy leaves out zero-point energy, which matters with so much hydrogen.", "A label such as K1 counts that element's sites, in the structure's order.", "The formation energy is relative to bcc K, fcc Pd (ferromagnetic in r²SCAN, unlike the real metal; the moments lower that metal by about 10 meV per Pd atom) and H₂ molecules.", "Our list of phases has no other structure of this formula, so none was compared.", "The gap in r²SCAN is typically 20 to 30% too narrow, by our tests."], "structure": {"cell": {"a": 10.744, "c": 10.26}, "sites": [["K", "4f", 0.2063, 0.2063, 0], ["K", "4g", 0.2045, 0.7955, 0], ["K", "16k", -0.0042, 0.2502, 0.2899], ["Pd", "2a", 0, 0, 0], ["Pd", "2b", 0, 0, 0.5], ["Pd", "4c", 0, 0.5, 0], ["H", "4e", 0, 0, 0.1636], ["H", "4f", 0.3897, 0.3897, 0], ["H", "8i", -0.0005, 0.3451, 0], ["H", "8j", 0.245, 0.245, 0.2553]], "relaxed_in": "r²SCAN", "before_relaxation": {"source": "a measured one, of the deuterated compound, from the Crystallography Open Database", "space_group": "P4_2/mnm", "cell": {"a": 10.7, "c": 10.535}, "sites": [["K", "4f", 0.2, 0.2, 0], ["K", "4g", 0.2, 0.8, 0], ["K", "16k", 0, 0.25, 0.303], ["Pd", "2a", 0, 0, 0], ["Pd", "2b", 0, 0, 0.5], ["Pd", "4c", 0, 0.5, 0], ["H", "4e", 0, 0, 0.16], ["H", "4f", 0.389, 0.389, 0], ["H", "8i", 0, 0.343, 0], ["H", "8j", 0.25, 0.25, 0.25]]}}, "values": {"formation_energy_eV_per_atom": -0.295, "energy_above_hull_meV_per_atom": 12, "cohesive_energy_eV_per_atom": 2.25, "band_gap_eV": 2.06, "gap_is_direct": false, "least_direct_gap_eV": 2.07, "density_g_per_cm3": 2.54, "volume_Å3_per_atom": 21.15, "magnetic_order": "none", "dimensions_of_bonding": 3, "is_polar": false, "nearest_neighbours_Å": {"Pd–H": 1.66, "K–H": 2.63}, "neighbours": {"K1": "5 H (4 at 2.68 and 1 at 2.79 Å)", "K2": "4 H (2 at 2.63 and 2 at 2.66 Å) [KH₄, with angles of 93, 146 and 159°]", "K3": "5 H at 2.70 to 3.14 Å", "Pd1, Pd2 and Pd3": "2 H at 1.66 to 1.68 Å (180° apart)", "H1": "1 Pd at 1.68 Å and 4 K at 2.98 Å", "H2": "1 Pd at 1.68 Å and 5 K (1 at 2.79 and 4 at 2.86 Å)", "H3": "1 Pd at 1.66 Å and 4 K (1 at 2.66, 1 at 2.68 and 2 at 3.14 Å)", "H4": "6 K at 2.63 to 2.74 Å"}, "shortest_distances_of_other_pairs_Å": {"K–Pd": 3.11, "K–K": 3.7}, "lowest_mixture_of_other_formulas": [{"formula": "K2PdH2", "space_group": "I4/mmm", "share_of_atoms": 0.714, "formation_energy_eV_per_atom": -0.314, "structure_is_by_analogy": true}, {"formula": "KH", "space_group": "Fm-3m", "share_of_atoms": 0.286, "formation_energy_eV_per_atom": -0.292, "structure_is_from": "the Materials Project"}], "energy_above_that_mixture_meV_per_atom": 12}, "measured": ["Measured at an unlisted temperature: a = 10.700 Å and c = 10.535 Å (Bronger and Auffermann, Journal of the Less-Common Metals 158, 163, 1990; COD 1539882). That crystal had deuterium in place of hydrogen. The relaxed volume is 1.8% smaller. In the measured cell, the relaxed fractional coordinates put every atom within 0.15 Å of its measured place. One K atom's nearest Pd in the measured crystal lies at 3.03 Å, and in the relaxed one those two lie 3.13 Å apart. Either the calculation or the measurement may be at fault, since published coordinates are often much less sure than the cell.", "Measured: volume 21.54 Å³/atom (diffraction)."], "notes_on_the_results": {"notes": ["The relaxed crystal is itself among the listed phases, one from the Materials Project, and the Materials Project or the COD lists a sample in its space group.", "No moments survive from a start with parallel spins.", "The band gap is indirect, from a point near k = (0, 0, 0.44) to Γ. At their nearest, the two edges' k-points lie 0.27 Å⁻¹ apart. The least direct gap lies at Γ. Here k is in the reciprocal axes of the conventional cell."]}, "run_times": {"relaxation_and_ground_state": ["The learned potential PET-MAD, first guess at the structure, which DFT may not use (56 atoms): 15 s on 4 vCPUs (AMD EPYC).", "r²SCAN single point, 2 runs (56 atoms): 18 s (36 k-points) and 23 s (3×3×3 k-mesh, spin-polarised) on 16 vCPUs (AMD EPYC).", "r²SCAN relaxation (56 atoms, 3×3×3 k-mesh, 4 steps): 25 s on 16 vCPUs (AMD EPYC).", "r²SCAN single point with band energies, 3 runs (56 atoms, 3×3×3 k-mesh): from 21 s (bands at 6 k-points) to 39 s (bands at 30 k-points) on 16 vCPUs (AMD EPYC), summing to 87 s.", "Together these used 42 vCPU-minutes."]}}